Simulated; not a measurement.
{"material": "amorphous Si₆₀C₂₂N₁₈ at 2.381 g/cm³", "family": "covalent amorphous films", "design": {"base": "Si", "second": "C", "second_percent": 22, "third": "N", "third_percent": 18, "fourth": null, "fourth_percent": 0, "packing": 91}, "nominal_atomic_percent": {"C": 22.0, "N": 18.0, "Si": 60.0}, "method": "One cell of this glass, which learned potentials quenched from the melt and DFT then relaxed. One cell's values scatter about the glass's. Springs hindered gas molecules from forming while it was hot, and where there is Si they also hinder any O from bonding to C or H. The density is an input. So fast a quench leaves far more dangling bonds than a real film has, and the composition may really crystallise or unmix. VASP then calculated the cells in r²SCAN+rVV10 at one k-point, without spin. A cell counts as relaxed if no force is over 0.15 eV/Å. A learned potential proposes how the ions follow a strain or a field, and directions in which it slides are pinned. That can leave one cell's modulus a fifth too high. The moduli are Voigt's averages, an upper bound. Neighbours are counted within 0.4 Å of the sum of their covalent radii but not across four-membered rings, and their means are over the atoms other than hydrogen. The mean bond length averages each kind of bond's median, and leaves out bonds to hydrogen. The formation energy is from the elements' crystals and molecules, whose runs had their own cutoff and k-meshes, with no correction. The electrons' responses are plain r²SCAN's. The spectrum is of independent electrons on a finer mesh, with the empty bands raised by HSE06's shift. The index is at 633 nm, from ε∞ in a finite field, with that spectrum's dispersion. A defect's absorption can pull a cell's index below √ε∞.", "check_against_measurements": {"summary": "Against measurements on deposited films, at their measured densities, this method's mean error, and its root-mean-square error in a change, were: Young's modulus 15% high and 31% (9 cases, and 4 with no value); index 31% high and 76% (10 cases, and 7 with no value); dielectric constant κ 4% low and 23% (13 cases, and 1 with no value). Over amorphous materials of all sorts, they were 1% high and 2% for 50 bond lengths, and 1% high and 13% for 53 coordination numbers. The index did no better than predicting no change. No formation energy or thermal conductivity was compared.", "properties": {"Young's modulus": {"bar": "missed, with an error in a change of 31%, against a bar of 22% and 143% for predicting no change", "least_change_taken_as_resolved": "37%"}, "dielectric constant κ": {"bar": "missed, with an error in a change of 23%, against a bar of 15% and 40% for predicting no change", "least_change_taken_as_resolved": "27%"}, "mean bond length": {"bar": "missed, with an error in a change of 2.7% among films, against a bar of 2% and 22% for predicting no change", "least_change_taken_as_resolved": "4%"}, "mean coordination number": {"bar": "missed, with an error in a change of 13% (15% among films), against a bar of 10% and 69% for predicting no change", "least_change_taken_as_resolved": "17%"}}, "failed": {"refractive index": "an error in a change of 76%, against a bar of 3.5% and 18% for predicting no change"}}, "atoms_in_the_cell": {"C": 22, "N": 18, "Si": 60}, "density_g_per_cm3": 2.381, "youngs_modulus_gpa": 153.637, "mean_coordination": 3.68, "mean_bond_length_angstrom": 2.0, "formation_energy_ev_per_atom": -0.087, "pressure_gpa": -7.721, "bulk_modulus_gpa": 76.707, "shear_modulus_gpa": 65.872, "failures": [], "structure_from_the_learned_potential": {"cubic_cell_side_angstrom": 11.536, "positions_angstrom": {"C": [[1.496, 11.149, 1.344], [9.959, 11.387, 2.93], [3.341, 1.355, 3.016], [7.125, 4.671, 5.996], [11.053, 9.892, 8.292], [10.497, 4.295, 1.021], [4.76, 4.754, 7.387], [1.863, 2.236, 5.396], [2.086, 11.349, 7.31], [8.348, 1.854, 7.486], [0.281, 2.049, 3.008], [4.477, 3.416, 10.348], [10.823, 0.55, 5.948], [11.438, 1.311, 8.884], [10.501, 9.515, 0.096], [7.721, 10.766, 0.88], [10.436, 1.107, 0.448], [6.878, 1.631, 10.661], [9.348, 2.85, 4.604], [9.446, 3.194, 9.891], [7.198, 4.271, 0.38], [4.57, 3.495, 4.252]], "N": [[1.857, 10.938, 10.113], [1.844, 2.166, 10.997], [2.656, 2.565, 8.201], [9.997, 5.854, 8.327], [8.885, 6.168, 10.822], [4.032, 0.809, 0.125], [7.228, 6.737, 8.344], [8.38, 2.193, 1.871], [4.38, 1.084, 6.142], [9.095, 11.42, 9.861], [0.616, 4.144, 9.367], [10.779, 3.488, 7.037], [4.758, 0.583, 8.891], [5.762, 2.114, 1.952], [8.642, 8.53, 9.405], [6.877, 4.133, 9.062], [1.365, 11.049, 4.276], [6.733, 1.798, 4.886]], "Si": [[5.982, 4.574, 10.522], [4.649, 0.792, 1.778], [6.518, 5.567, 1.638], [9.945, 9.538, 3.269], [9.089, 4.467, 11.31], [1.179, 0.429, 5.762], [2.315, 0.497, 11.388], [2.824, 9.509, 7.476], [8.361, 3.481, 3.117], [3.306, 3.308, 2.635], [0.173, 8.004, 0.489], [1.315, 3.346, 3.885], [6.545, 5.215, 7.773], [2.838, 9.408, 9.917], [3.613, 1.956, 4.805], [4.271, 8.973, 0.392], [1.287, 7.496, 9.951], [9.841, 9.778, 9.776], [7.505, 11.401, 10.644], [7.02, 2.519, 0.808], [0.707, 8.401, 7.808], [1.213, 2.529, 9.41], [10.562, 4.333, 8.653], [0.286, 7.672, 5.471], [7.783, 11.519, 7.404], [8.565, 5.835, 2.904], [3.66, 4.094, 8.708], [1.644, 0.591, 2.913], [1.974, 9.243, 1.627], [7.967, 7.137, 0.424], [10.417, 1.257, 4.161], [5.24, 4.473, 5.711], [1.754, 3.568, 6.707], [9.947, 10.413, 6.723], [6.029, 0.647, 5.903], [5.653, 7.047, 11.168], [10.244, 4.305, 5.498], [11.181, 11.065, 1.057], [6.153, 2.812, 3.526], [6.851, 8.252, 9.187], [10.107, 1.366, 10.206], [1.924, 5.198, 9.917], [10.796, 5.896, 1.973], [0.88, 9.38, 3.815], [0.303, 5.509, 4.223], [8.492, 5.921, 5.31], [8.866, 6.734, 9.146], [9.546, 8.359, 5.333], [10.972, 2.621, 1.411], [8.905, 0.573, 1.621], [10.35, 1.786, 7.306], [8.902, 9.215, 1.122], [2.934, 3.584, 11.508], [7.889, 2.786, 5.817], [4.996, 1.574, 10.355], [6.078, 10.723, 8.896], [5.961, 10.315, 1.676], [3.511, 0.958, 7.694], [7.816, 2.707, 9.189], [0.837, 11.211, 8.688]]}}, "structure_relaxed_by_dft": {"cubic_cell_side_angstrom": 11.536, "positions_angstrom": {"C": [[1.489, 11.149, 1.335], [9.975, 11.391, 2.916], [3.354, 1.319, 3.02], [7.127, 4.673, 6.018], [11.064, 9.894, 8.279], [10.467, 4.283, 1.032], [4.75, 4.726, 7.382], [1.863, 2.26, 5.395], [2.085, 11.359, 7.297], [8.321, 1.858, 7.488], [0.288, 2.059, 3.001], [4.466, 3.408, 10.35], [10.814, 0.555, 5.943], [11.422, 1.311, 8.88], [10.501, 9.536, 0.072], [7.726, 10.777, 0.88], [10.415, 1.123, 0.448], [6.869, 1.646, 10.659], [9.343, 2.862, 4.596], [9.436, 3.196, 9.872], [7.199, 4.273, 0.39], [4.568, 3.509, 4.224]], "N": [[1.855, 10.941, 10.096], [1.847, 2.157, 10.987], [2.642, 2.558, 8.2], [9.983, 5.841, 8.318], [8.881, 6.167, 10.818], [4.031, 0.788, 0.12], [7.2, 6.755, 8.361], [8.323, 2.173, 1.888], [4.401, 1.113, 6.154], [9.077, 11.426, 9.831], [0.606, 4.134, 9.369], [10.802, 3.486, 7.028], [4.756, 0.559, 8.891], [5.721, 2.112, 1.937], [8.656, 8.526, 9.385], [6.869, 4.158, 9.076], [1.354, 11.052, 4.272], [6.727, 1.799, 4.885]], "Si": [[5.969, 4.563, 10.536], [4.672, 0.717, 1.781], [6.548, 5.608, 1.626], [9.953, 9.539, 3.272], [9.07, 4.448, 11.303], [1.18, 0.438, 5.759], [2.316, 0.483, 11.383], [2.916, 9.514, 7.411], [8.354, 3.473, 3.095], [3.316, 3.253, 2.617], [0.176, 8.026, 0.48], [1.345, 3.36, 3.856], [6.529, 5.216, 7.767], [2.862, 9.429, 9.878], [3.612, 1.956, 4.804], [4.28, 9.045, 0.416], [1.322, 7.502, 9.97], [9.85, 9.794, 9.764], [7.492, 11.415, 10.662], [6.988, 2.518, 0.806], [0.768, 8.419, 7.809], [1.196, 2.511, 9.412], [10.552, 4.321, 8.654], [0.316, 7.669, 5.472], [7.788, 11.512, 7.423], [8.568, 5.85, 2.927], [3.639, 4.087, 8.717], [1.639, 0.595, 2.907], [1.985, 9.24, 1.627], [8.015, 7.148, 0.432], [10.422, 1.267, 4.141], [5.222, 4.492, 5.696], [1.743, 3.575, 6.721], [9.955, 10.418, 6.714], [6.03, 0.611, 5.875], [5.626, 7.048, 11.253], [10.251, 4.314, 5.479], [11.18, 11.082, 1.041], [6.148, 2.796, 3.517], [6.879, 8.269, 9.2], [10.095, 1.372, 10.201], [1.902, 5.185, 9.95], [10.785, 5.88, 1.993], [0.898, 9.38, 3.809], [0.326, 5.489, 4.23], [8.491, 5.93, 5.337], [8.864, 6.728, 9.14], [9.565, 8.359, 5.329], [11.007, 2.628, 1.398], [8.904, 0.584, 1.615], [10.345, 1.789, 7.305], [8.9, 9.247, 1.112], [2.928, 3.553, 11.517], [7.876, 2.787, 5.815], [4.986, 1.565, 10.363], [6.055, 10.718, 8.919], [6.001, 10.236, 1.884], [3.506, 0.948, 7.687], [7.793, 2.713, 9.188], [0.84, 11.223, 8.671]]}}, "run_times": ["melt and quenches on learned NEPs in LAMMPS, and an anneal on PET-MAD-S 1.6, 6 runs (100 atoms): 5,688 to 6,465 s each on 4 vCPUs (AMD EPYC).", "r²SCAN+rVV10 relaxation in VASP, 6 runs (100 atoms): 619 to 905 s each on 16 vCPUs (AMD EPYC, Intel Xeon).", "r²SCAN response to a field in VASP, 4 runs (100 atoms): 796 to 2,638 s each on 16 vCPUs (AMD EPYC, Intel Xeon).", "r²SCAN+rVV10 force constants in VASP, 3 runs (100 atoms): 655 to 815 s each on 16 vCPUs (AMD EPYC).", "r²SCAN+rVV10 elastic constants in VASP, 6 runs (100 atoms): 596 to 1,571 s each on 16 vCPUs (AMD EPYC, Intel Xeon).", "HSE06 levels in VASP, 4 runs (100 atoms): 110 to 154 s each on 16 vCPUs (AMD EPYC).", "r²SCAN optical spectrum in VASP, 4 runs (100 atoms): 409 to 706 s each on 16 vCPUs (AMD EPYC).", "r²SCAN response to a field in VASP (again, by damped steps, as the Born charges had missed their sum rule), with no result: 9,314 s on 16 vCPUs (AMD EPYC).", "r²SCAN response to a field in VASP (again, by damped steps, as the Born charges had missed their sum rule), 2 runs (100 atoms): 2,501 to 6,761 s each on 16 vCPUs (AMD EPYC)."]}